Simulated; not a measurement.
{"formula": "ScIr3Si7", "space_group": "R-3c", "property": "band gap", "method": {"name": "HSE06, without phonons or spin–orbit coupling, but for the values that name the coupling", "program": "dft", "known_error": "In our tests HSE06 closed several narrow gaps, of up to 0.3 eV, and an optical one of 0.75 eV. A zero can also be false where the real crystal has a lower symmetry."}, "structure": {"cell": {"a": 7.522, "c": 19.907}, "sites": [["Sc", "6b", 0, 0, 0], ["Ir", "18e", 0.3238, 0, 0.25], ["Si", "6a", 0, 0, 0.25], ["Si", "36f", 0.0119, 0.2011, 0.1376]], "relaxed_in": "r²SCAN", "starting_structure": "a measured one from the Crystallography Open Database"}, "values": {"band_gap_eV": 0.0, "band_gap_with_spin_orbit_eV": 0.0}, "ground_state": {"method": "r²SCAN", "program": "dft", "energy_above_hull_meV_per_atom": 0, "band_gap_eV": 0.0, "band_gap_with_spin_orbit_eV": 0.0, "magnetic_order": "none"}, "notes_on_the_results": {"notes": ["The valence and conduction bands overlap, by at least 0.05 eV.", "When HSE06 is made self-consistent with spin–orbit coupling, any gap is still under 0.05 eV."]}, "run_times": {"this_property": ["HSE06 single point (22 atoms, 4×4×4 k-mesh): 56 s on 16 vCPUs (AMD EPYC).", "HSE06+SOC single point (22 atoms, 4×4×4 k-mesh): 7.3 min on 32 vCPUs (AMD EPYC).", "Together these used 4.1 vCPU-hours."]}}